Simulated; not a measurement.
{"formula": "SrMg2Ti2O7", "space_group": "Imm2", "property": "infrared spectrum", "method": {"name": "r²SCAN, from the harmonic vibrations at Γ and the Born charges", "program": "dft", "known_error": "In our tests of r²SCAN on 200 measured infrared and Raman lines of 41 crystals, half of the frequencies were within 1.6% and nine in ten within 7%, soft ones worst, but no intensity was compared with a measurement."}, "notes": ["By symmetry, the optical modes are 5A2, seen in Raman spectra alone; and 11A1 + 6B1 + 11B2, seen in both Raman and infrared spectra.", "Only a few kinds of bond are examined in naming a mode's motion, so it may also stretch others.", "The lines are at their harmonic, transverse frequencies, and a negative one is imaginary. Stability away from Γ wasn't calculated. Intensities are areas, averaged over directions and for a mole of the formula as it's written. A relative one has the largest as 100, and is null where symmetry forbids the line. Brackets give the direction of the field that is absorbed. Only the main shares of the kinetic energy are given.", "The remaining notes are on the crystal's structure and ground state.", "The gap in r²SCAN is typically 20 to 30% too narrow, by our tests."], "caution": "Some of these results are doubtful; see the notes after them.", "structure": {"cell": {"a": 3.959, "b": 16.518, "c": 4.071}, "sites": [["Sr", "2a", 0, 0, 0], ["Mg", "4d", 0, 0.2502, 0.4616], ["Ti", "4d", 0, 0.3859, 1.0019], ["O", "2b", 0, 0.5, 0.9427], ["O", "4d", 0, 0.1177, 0.459], ["O", "4d", 0, 0.2671, 0.9584], ["O", "4d", 0, 0.3834, 0.4473]], "relaxed_in": "r²SCAN", "starting_structure": "a calculated one from the Alexandria database"}, "values": {"infrared_active_lines": 28, "strongest_line_cm-1": null, "as_calculated_for_the_unstable_structure": {"strongest_line_cm-1": null, "its_intensity_km_per_mol": null, "total_intensity_km_per_mol": 16263, "highest_polar_longitudinal_frequency_cm-1": 854, "lines": [{"frequency_cm-1": -133, "symmetry": "B1 (∥ a)", "relative_intensity": 100, "raman_active": true, "kinetic_energy": "Ti 51%, O 41%", "motion": "stretches Ti–O"}, {"frequency_cm-1": -84, "symmetry": "A2", "relative_intensity": null, "raman_active": true, "kinetic_energy": "Ti 95%", "motion": "stretches Ti–O"}, {"frequency_cm-1": 120, "symmetry": "A1 (∥ c)", "relative_intensity": 4, "raman_active": true, "kinetic_energy": "Sr 71%, O 15%"}, {"frequency_cm-1": 135, "symmetry": "B2 (∥ b)", "relative_intensity": 4, "raman_active": true, "kinetic_energy": "Sr 66%, O 22%"}, {"frequency_cm-1": 136, "symmetry": "B1 (∥ a)", "relative_intensity": 0, "raman_active": true, "kinetic_energy": "Sr 73%, Ti 17%"}, {"frequency_cm-1": 170, "symmetry": "B2 (∥ b)", "relative_intensity": 0, "raman_active": true, "kinetic_energy": "Ti 55%, O 37%"}, {"frequency_cm-1": 192, "symmetry": "A1 (∥ c)", "relative_intensity": 0, "raman_active": true, "kinetic_energy": "Mg 76%"}, {"frequency_cm-1": 211, "symmetry": "A2", "relative_intensity": null, "raman_active": true, "kinetic_energy": "O 97%"}, {"frequency_cm-1": 240, "symmetry": "A1 (∥ c)", "relative_intensity": 4, "raman_active": true, "kinetic_energy": "Mg 62%, O 32%"}, {"frequency_cm-1": 247, "symmetry": "B1 (∥ a)", "relative_intensity": 15, "raman_active": true, "kinetic_energy": "O 59%, Mg 39%"}, {"frequency_cm-1": 254, "symmetry": "A1 (∥ c)", "relative_intensity": 0, "raman_active": true, "kinetic_energy": "O 71%, Ti 28%"}, {"frequency_cm-1": 276, "symmetry": "B2 (∥ b)", "relative_intensity": 43, "raman_active": true, "kinetic_energy": "Mg 59%, O 40%"}, {"frequency_cm-1": 286, "symmetry": "B1 (∥ a)", "relative_intensity": 0, "raman_active": true, "kinetic_energy": "O 98%"}, {"frequency_cm-1": 299, "symmetry": "A1 (∥ c)", "relative_intensity": 0, "raman_active": true, "kinetic_energy": "O 85%"}, {"frequency_cm-1": 304, "symmetry": "B2 (∥ b)", "relative_intensity": 0, "raman_active": true, "kinetic_energy": "O 96%"}, {"frequency_cm-1": 314, "symmetry": "A1 (∥ c)", "relative_intensity": 0, "raman_active": true, "kinetic_energy": "O 95%"}, {"frequency_cm-1": 322, "symmetry": "B2 (∥ b)", "relative_intensity": 0, "raman_active": true, "kinetic_energy": "O 67%, Ti 22%"}, {"frequency_cm-1": 348, "symmetry": "A1 (∥ c)", "relative_intensity": 29, "raman_active": true, "kinetic_energy": "O 52%, Ti 43%"}, {"frequency_cm-1": 371, "symmetry": "A2", "relative_intensity": null, "raman_active": true, "kinetic_energy": "O 54%, Mg 46%"}, {"frequency_cm-1": 387, "symmetry": "B2 (∥ b)", "relative_intensity": 29, "raman_active": true, "kinetic_energy": "Ti 58%, O 24%, Mg 18%", "motion": "stretches Ti–O"}, {"frequency_cm-1": 414, "symmetry": "B2 (∥ b)", "relative_intensity": 1, "raman_active": true, "kinetic_energy": "Mg 68%, O 20%"}, {"frequency_cm-1": 466, "symmetry": "A1 (∥ c)", "relative_intensity": 12, "raman_active": true, "kinetic_energy": "O 75%, Mg 23%"}, {"frequency_cm-1": 472, "symmetry": "B1 (∥ a)", "relative_intensity": 24, "raman_active": true, "kinetic_energy": "O 91%", "motion": "stretches Ti–O"}, {"frequency_cm-1": 477, "symmetry": "A2", "relative_intensity": null, "raman_active": true, "kinetic_energy": "O 63%, Mg 35%", "motion": "stretches Ti–O"}, {"frequency_cm-1": 491, "symmetry": "A1 (∥ c)", "relative_intensity": 22, "raman_active": true, "kinetic_energy": "O 82%"}, {"frequency_cm-1": 521, "symmetry": "B2 (∥ b)", "relative_intensity": 4, "raman_active": true, "kinetic_energy": "O 83%, Mg 15%"}, {"frequency_cm-1": 553, "symmetry": "B2 (∥ b)", "relative_intensity": 18, "raman_active": true, "kinetic_energy": "O 91%", "motion": "stretches Ti–O"}, {"frequency_cm-1": 587, "symmetry": "B1 (∥ a)", "relative_intensity": 4, "raman_active": true, "kinetic_energy": "O 72%, Mg 28%"}, {"frequency_cm-1": 588, "symmetry": "A1 (∥ c)", "relative_intensity": 27, "raman_active": true, "kinetic_energy": "O 87%", "motion": "stretches Ti–O"}, {"frequency_cm-1": 593, "symmetry": "B2 (∥ b)", "relative_intensity": 0, "raman_active": true, "kinetic_energy": "O 95%", "motion": "stretches Ti–O"}, {"frequency_cm-1": 630, "symmetry": "A1 (∥ c)", "relative_intensity": 3, "raman_active": true, "kinetic_energy": "O 63%, Ti 37%", "motion": "stretches Ti–O"}, {"frequency_cm-1": 631, "symmetry": "A2", "relative_intensity": null, "raman_active": true, "kinetic_energy": "O 81%, Mg 19%"}, {"frequency_cm-1": 781, "symmetry": "B2 (∥ b)", "relative_intensity": 9, "raman_active": true, "kinetic_energy": "O 94%", "motion": "stretches Ti–O"}]}}, "ground_state": {"method": "r²SCAN", "program": "dft", "energy_above_hull_meV_per_atom": 39, "magnetic_order": "none"}, "notes_on_the_results": {"notes": ["The mode at 133i cm⁻¹ would give the strongest line if its frequency were real. No line or strength counts as a value, since the structure is unstable.", "The Born charges, as means over directions and each element's atoms, are 2.39 for Sr, 2.08 for Mg, 5.79 for Ti and −2.59 for O. A line's dipole needn't follow from the mean Born charges, since their principal values run from −5.33 to −1.51 for O.", "An imaginary frequency means that in r²SCAN the crystal would distort along that vibration. Moving the atoms along the vibration at 133i cm⁻¹ would lower the space group to Cm."]}, "run_times": {"this_property": ["r²SCAN DFPT Γ-point phonons, permittivity and Born charges with their ground state (12 atoms, 64 k-points, further k-points of its own for the field's response): 37 s on 16 vCPUs (AMD EPYC)."]}}